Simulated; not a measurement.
{"formula": "CsWOBr4", "space_group": "C2", "property": "band gap", "method": {"name": "HSE06, without phonons or spin–orbit coupling", "program": "dft", "known_error": "In our one test on a magnet of a 4d or 5d metal HSE06's gap was about 2 eV wider than the measured one, and in 44 magnetic insulators of 3d metals it missed by 0.7 eV on average."}, "notes": ["Whether the gap is direct is judged in the zone of the magnetic cell, which is twice as large as the crystal's primitive cell and folds its bands.", "Spin–orbit coupling, which is left out, may change this gap.", "An atomic sphere holds only a third to three quarters of a 4d or 5d ion's spin.", "The remaining notes are on the crystal's structure and ground state.", "The magnetic orders were compared without spin–orbit coupling, which is strong on W, and can change which is lowest.", "r²SCAN+U+rVV10 can choose the wrong magnetic order, or give one to a crystal that really has none.", "A U can give moments to a compound with one d electron that really has none, as it does the metal SrVO₃, and VO₂, whose ions really pair."], "caution": "The crystal's structure or ground state is in some doubt; see the notes after the results.", "structure": {"cell": {"a": 13.082, "b": 3.942, "c": 8.457, "beta": 110.6}, "sites": [["Cs", "2a", 0, 0, 0], ["W", "2b", 0, 0.5757, 0.5], ["O", "2b", 0, 0.0185, 0.5], ["Br", "4c", 0.1386, 0.496, 0.3592], ["Br", "4c", 0.1522, 0.5035, 0.7858]], "relaxed_in": "r²SCAN+U+rVV10 (U = 3 eV on W)", "starting_structure": "a calculated one, made by putting other elements into a structure from the Materials Project or the Crystallography Open Database and relaxing it with the learned potential PET-OMat"}, "values": {"band_gap_eV": 1.77, "gap_type": "direct", "least_direct_gap_eV": 1.77, "band_gap_with_spin_orbit_eV": null, "sizes_of_the_largest_moments_within_atomic_spheres_μB": {"W": 0.33}}, "ground_state": {"method": "r²SCAN+U+rVV10", "program": "dft", "energy_above_hull_meV_per_atom": 34, "band_gap_eV": 1.67, "band_gap_with_spin_orbit_eV": 1.63, "magnetic_order": "antiferromagnetic", "kind_of_order_is_decided_in_this_method": false}, "notes_on_the_results": {"notes": ["HSE06 with spin–orbit coupling isn't set up here for magnets. The change that the coupling makes in r²SCAN+U+rVV10 would leave a gap of 1.72 eV, but what it does to this partly filled shell there needn't hold in HSE06.", "The remaining notes are on the crystal's structure and ground state.", "The crystal's strongest bonds, judged by their lengths, formed layers before its relaxation, and now form a three-dimensional network.", "The magnetic order is undecided, since the lowest states are too close to rank with confidence.", "The gap depends on the order: in r²SCAN+U+rVV10 and on the same k-points, another state, with a net moment of 1.0 μB per formula unit, has a gap that is 0.16 eV narrower.", "The gap in r²SCAN+U+rVV10 may be too narrow, but a U on Mo or W can also open a gap in a crystal that is really a metal."]}, "run_times": {"this_property": ["HSE06 single point with band energies, 2 runs (14 atoms, 24 k-points, bands at 4 k-points, spin-polarised): 30 to 55 s each on 16 vCPUs.", "PBEsol+U single point, 2 runs (14 atoms, 12 k-points, spin-polarised): 12 s each on 4 vCPUs (Intel Xeon).", "PBEsol+U search for the lowest filling of the orbitals (14 atoms, 12 k-points, spin-polarised, light settings): 37 s on 4 vCPUs (Intel Xeon).", "Together these used 27 vCPU-minutes."]}}